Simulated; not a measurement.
{"property": "adsorption energy", "adsorbate": "Hf(NMe2)4", "adsorbate_name": "tetrakis(dimethylamido)hafnium", "adsorbate_formula": "C8H24HfN4", "surface": "bare tetragonal SrTiO₃(001), SrO-ended", "series": ["Adsorption of Hf(NMe2)4 on bare TiO₂ and SrTiO₃, changing the form and face"], "definition": "The energy of the slab with one adsorbate, less those of the relaxed clean slab and the free adsorbate, so that a negative one means binding. It has no zero-point, thermal or spin–orbit term.", "method": "Plane-wave PAW DFT, with a dipole correction and Gaussian smearing of 0.01 eV, extrapolated to none. r²SCAN+rVV10 relaxed the slabs at a cutoff of 570 eV with a shifted 2×2 mesh. rev-vdW-DF2, RPBE-D3, HSE06-D3 and ωB97M-V are self-consistent single points on those structures, at 510 eV (570 for ωB97M-V). D3 is the dftd3 library's, with zero damping for RPBE and Becke–Johnson damping for HSE06. The free adsorbate is in a box, at Γ, relaxed from a conformer that the learned potential OrbMol chose. The DFT code's cutoffs are the middle of a smooth edge, and its single points have its search for lower electronic states. The slab's runs have no spin, and that with the adsorbate was tested for a magnetic state.", "slab": "The slab was cut from the bulk crystal, with 5 planes, of which the lowest 2 are held. Its back is bare and relaxed. Its cell has 24 Sr, 56 O and 16 Ti, and one adsorbate on one side, which is 0.83 per nm².", "search": "The learned potential PET-MAD with D3 and another learned potential proposed poses from 240 starts and 48 further moves. DFT took a few steps in 10 trials, and went on to relax 3. The search was for the whole molecule, and didn't look for its reactions, whose products may lie much lower. Starts were put in contact, so a barrier may lie between the gas and a structure here.", "known_errors": "Against 25 measured energies of small molecules on bare MgO, TiO₂ and ZnO, r²SCAN+rVV10 passed our check. It missed them by 0.12 eV on average (20% of their mean), always binding too strongly, and changes between like cases by 0.08 eV (23%). The other methods' errors in the energies were 9% in rev-vdW-DF2, 17% in RPBE-D3, 24% in HSE06-D3 and 19% in ωB97M-V. None of those adsorbates had Hf, so this case counts as unchecked. In 76 adsorptions of molecules on silicon and, less often, its oxide and nitride, mostly weak ones, the mean differences from our values corrected to CCSD(T) were 8% (0.05 eV) for r²SCAN+rVV10, 10% for rev-vdW-DF2, 12% for ωB97M-V, 15% for RPBE-D3 and 17% for HSE06-D3. In 70 random cases, two searches that were at least as thorough as this one differed by over 0.05 eV in five (by up to 1.2 eV, or about 50%), and in a sixth only one of them found a minimum with the molecule whole. So a lower structure is missed in a few per cent or more. In 25 cases, 1.3 to 2 times the area moved the energy by 0.02 eV on average (1%), and 0.19 at most. In 27 cases on nine crystalline faces, a slab half as thick again moved it by 0.01 eV on average (1%) and 0.08 at most, but on rutile TiO₂(110) the thickness moved it by up to 0.3 eV (12%).", "notes": ["This slab is the plain cut of the crystal's low-temperature form, and leaves out any reconstruction of the real face."], "adsorption_energy_eV": {"r²SCAN+rVV10": -3.0, "rev-vdW-DF2": -2.5, "RPBE-D3": -2.73, "HSE06-D3": -3.45, "ωB97M-V": -3.21}, "agreement": "The 5 functionals agree on the sign. They span 0.95 eV, or 32% of r²SCAN+rVV10's value.", "log10_of_the_desorption_rate_per_s": {"about": "Only an estimate, which takes the binding energy for the barrier. Its prefactor of 1e16 per second is assumed, and could be off by two or three powers of ten. Each 0.1 eV of error in the energy is about another, and r²SCAN+rVV10 mostly binds too strongly, so the true rate is probably higher, and may lie outside the range. A reaction may come first.", "150 °C": {"r²SCAN+rVV10": -20, "range_over_the_functionals": [-25, -14]}, "300 °C": {"r²SCAN+rVV10": -10, "range_over_the_functionals": [-14, -6]}}, "in_r²SCAN+rVV10": {"geometry": {"about": "A bond here is a distance within 0.4 Å of the sum of two covalent radii, or 0.3 Å with H.", "binding": "Its Hf is bonded to 1 O of the surface; 2 of its N are each bonded to 1 Sr of the surface; 2 of its H are each bonded to 1 Sr of the surface; 2 of its C are each bonded to 1 Sr of the surface.", "bonds_to_the_surface": {"adsorbate Hf (which had bonds to 4 N) to surface O (which had bonds to 4 Sr and 1 Ti)": {"ang": [1.93], "bond_index_ICOBI": [1.2]}, "adsorbate N (which had bonds to 2 C and 1 Hf) to surface Sr (which had bonds to 8 O)": {"ang": [2.69, 2.69], "bond_index_ICOBI": [0.1, 0.09]}, "adsorbate H (which had bonds to 1 C) to surface Sr (which had bonds to 8 O)": {"ang": [2.56, 2.56], "bond_index_ICOBI": [0.01, 0.01]}, "adsorbate C (which had bonds to 3 H and 1 N) to surface Sr (which had bonds to 8 O)": {"ang": [3.03, 3.03], "bond_index_ICOBI": [0.02, 0.02]}}, "height_of_its_lowest_Hf_over_the_outermost_O_and_Sr_ang": 2.37, "its_most_changed_bonds_free_and_adsorbed_ang": {"Hf–N": [[2.034, 2.238], [2.034, 2.238], [2.034, 2.117], [2.035, 2.114]], "C–H": [[1.096, 1.084], [1.1, 1.112], [1.1, 1.088], [1.101, 1.112]], "C–N": [[1.445, 1.456], [1.445, 1.455], [1.445, 1.454], [1.449, 1.456]]}, "largest_move_in_the_slab_but_for_H_ang": {"O": 0.38}, "shortest_distance_to_its_periodic_images_ang": 2.89}, "parts_of_the_energy_eV": {"straining_the_slab": 0.92, "straining_the_adsorbate": 3.1, "between_its_periodic_images_without_the_slab": -0.05, "joining_the_two_in_those_shapes": -6.97}, "rVV10's_term_within_the_whole_eV": -0.94, "bader_charges_e": {"net_on_the_adsorbate's_atoms": -0.3, "at_its_closest_bonds_before_and_after": {"adsorbate Hf (which had bonds to 4 N)": [2.4, 2.48], "surface O (which had bonds to 4 Sr and 1 Ti)": [-1.39, -1.39], "adsorbate N (which had bonds to 2 C and 1 Hf)": [-1.27, -1.26], "adsorbate H (which had bonds to 1 C)": [-0.02, -0.01]}}, "dipole_of_the_free_adsorbate_debye": 0.01, "shift_of_the_vacuum_level_on_adsorption_eV": 0.98, "other_relaxed_structures": [{"binding": "Its Hf is bonded to 1 O of the surface; 3 of its N are each bonded to 1 Sr of the surface; 3 of its C are each bonded to 1 Sr of the surface.", "closest_bonds": ["adsorbate Hf (which had bonds to 4 N) to surface O (which had bonds to 4 Sr and 1 Ti), 2.08 Å", "adsorbate N (which had bonds to 2 C and 1 Hf) to surface Sr (which had bonds to 8 O), 2.66 Å"], "energy_from_the_same_zero_eV": -2.61}], "structure": {"about": "In Å, from the slab's nearest atom, with z along the outward normal.", "cell_ang": [[11.005, 0.0, 0.0], [0.0, 11.005, 0.0], [0.0, 0.0, 32.0]], "adsorbate": ["Hf 0.00 0.00 1.93", "C -3.10 -0.89 2.65", "N -2.22 0.17 2.18", "C -2.94 1.41 2.37", "H -3.34 -0.77 3.72", "H -4.09 -0.86 2.13", "H -2.68 -1.87 2.50", "H -3.90 1.42 1.81", "H -2.36 2.27 2.04", "H -3.23 1.56 3.43", "C -0.40 2.06 4.00", "N 0.14 1.98 2.65", "C 0.79 3.23 2.35", "H -1.13 2.88 4.12", "H -0.93 1.14 4.27", "H 0.40 2.22 4.74", "H 1.48 3.14 1.49", "H 1.43 3.58 3.18", "H 0.08 4.05 2.16", "C -0.77 -3.25 2.35", "N -0.15 -1.99 2.65", "C 0.35 -2.03 4.01", "H -1.46 -3.18 1.49", "H -1.40 -3.61 3.18", "H -0.04 -4.06 2.16", "H 0.86 -1.09 4.28", "H -0.46 -2.19 4.74", "H 1.09 -2.83 4.17", "C 2.92 -1.44 2.40", "N 2.22 -0.19 2.17", "C 3.11 0.87 2.64", "H 3.19 -1.57 3.46", "H 2.33 -2.30 2.08", "H 3.88 -1.47 1.85", "H 2.71 1.85 2.45", "H 3.32 0.78 3.72", "H 4.10 0.80 2.15"], "nearest_atoms_of_the_slab": ["O 0.00 0.00 0.00", "O 2.83 2.82 -0.38", "O -2.81 -2.81 -0.38", "Sr -0.05 2.83 -0.53", "Sr 0.06 -2.83 -0.53", "O -2.75 2.88 -0.41", "O 2.78 -2.87 -0.41", "Sr 2.81 0.00 -0.44", "Sr -2.79 -0.01 -0.45", "O 0.00 -5.50 -0.40", "O 5.51 0.00 -0.38", "Sr -5.50 2.78 -0.55", "Sr 5.51 -2.78 -0.55", "Sr -2.76 -5.50 -0.57", "Sr 2.78 5.50 -0.57"]}}, "orbital_levels_from_the_vacuum_eV": {"about": "A thin slab's edges differ from a thick crystal's, and may be those of either face. An empty level within 1.2 eV of the vacuum is left out.", "r²SCAN+rVV10": {"clean_slab_over_the_whole_zone": {"highest_filled": -4.12, "lowest_empty": -1.72}, "free_adsorbate": {"highest_filled": -4.74}, "clean_slab_on_the_mesh": {"highest_filled": -4.13, "lowest_empty": -1.39}, "with_the_adsorbate_on_the_mesh": {"highest_filled": -4.33, "lowest_empty": -2.35, "shares_of_those_on_the_adsorbate": [0.94, 0.0]}}, "HSE06": {"clean_slab_over_the_whole_zone": {"highest_filled": -4.76, "lowest_empty": -1.23}, "free_adsorbate": {"highest_filled": -5.38}, "with_the_adsorbate_on_the_mesh": {"highest_filled": -4.92, "lowest_empty": -1.89, "shares_of_those_on_the_adsorbate": [0.94, 0.0]}}}, "runs_below": "They are those on the slab with its adsorbate, and any that ran out of memory. The references' had like inputs, and are left out with their warnings. The first steps were stopped after six on purpose, which the DFT code can call a failure.", "run_times": ["run in the DFT code that needed more memory: 73 s on 8 vCPUs (AMD EPYC).", "relaxations with a learned potential, and not DFT (133 atoms): 58 s on one shared H100.", "search for poses with the learned potential PET-MAD-S 1.6.0 and D3 (133 atoms): 2,645 s on 16 vCPUs (AMD EPYC).", "r²SCAN+rVV10 first steps from several poses in the DFT code, 3 runs (133 atoms): 607 to 1,347 s each on 8 vCPUs (Intel Xeon).", "r²SCAN+rVV10 relaxation, 3 runs (133 atoms): 1,017 to 1,981 s each on 8 vCPUs (AMD EPYC, Intel Xeon).", "r²SCAN+rVV10 single point, 2 runs (133 atoms): 483 to 607 s each on 16 vCPUs (AMD EPYC, Intel Xeon).", "rev-vdW-DF2 and RPBE single points (133 atoms): 361 s on 8 vCPUs (Intel Xeon).", "HSE06 single point (133 atoms): 985 s on 16 vCPUs (Intel Xeon).", "run in the DFT code that needed more memory: 2,761 s on 16 vCPUs (AMD EPYC).", "ωB97M-V single point (133 atoms): 2,054 s on 32 vCPUs (AMD EPYC)."]}